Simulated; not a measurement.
{"formula": "Zn3(BO3)(PO4)", "space_group": "P-6", "property": "orbital make-up of the electronic states", "method": {"name": "r²SCAN, with Löwdin's projections of the states", "program": "our DFT code", "known_error": "In our tests on 61 crystals, our DFT code and VASP agreed within 0.05 eV on a centre and 1 point on a share nine times in ten, but another choice of orbitals often changes a share by 10 to 60% of itself, and typically moves a centre by 0.1 eV, or by 0.3 for an early metal's d and 0.7 for a metal's p."}, "notes": ["Our DFT code projects the states on free atoms' orbitals, made orthogonal by Löwdin's method, and our own script averages over energy, so counts and shares are approximate.", "A shell's centre is the mean energy of the middle 80% of its filled states, over all its element's atoms, and its marks are the means around their 10% and 90% points. Its count includes its share of the bonds, so a formally empty shell has one too.", "What a shell has below the lowest energy that is counted, as in the 2s bands of N, O and F, is left out, so its count can be short.", "In our tests against measurement (in arXiv:1505.05245 and arXiv:2007.11150), r²SCAN put the d states of Zn and Cd 1.6 to 3.2 eV too high.", "Energies are from the valence-band top, and states are counted down to −12 eV, or −17 for Zn 3d. A shell may have gaps between its marks, so its centre is a mean and needn't be a level. Weight in a distant band can pull a mark far out, and the centre too.", "The shares of the highest filled and the lowest empty state are means over any states that are degenerate with them. Those within 0.3 eV can differ, since a flatter band nearby can outweigh that state.", "The remaining notes are on the crystal's structure and ground state.", "The gap in r²SCAN is typically 20 to 30% too narrow, by our tests."], "caution": "Some of these results are doubtful; see the notes after them.", "values": {"filled_shells": {"Zn 3d": {"electrons_per_atom": 9.9, "centre_eV": -4.24, "lower_mark_eV": -5.7, "upper_mark_eV": -2.3}, "B 2p": {"electrons_per_atom": 1.0, "centre_eV": -4.69, "lower_mark_eV": -6.5, "upper_mark_eV": -2.2}, "P 3p": {"electrons_per_atom": 1.0, "centre_eV": -5.4, "lower_mark_eV": -6.8, "upper_mark_eV": -2.6}, "O 2p": {"electrons_per_atom": 5.2, "centre_eV": -3.26, "lower_mark_eV": -6.7, "upper_mark_eV": -0.7}}, "shares_within_0.3_eV_of_the_valence_band_top_percent": {"O 2p": 81, "Zn 3d": 17, "the rest": 2}, "shares_within_0.3_eV_of_the_conduction_band_bottom_percent": {"O 2p": 5, "Zn 3d": 1, "the rest": 94}, "shares_of_the_highest_filled_state_percent": {"O 2p": 81, "Zn 3d": 17, "the rest": 2}, "shares_of_the_lowest_empty_state_percent": {"O 2p": 3, "Zn 3d": 1, "the rest": 97}}, "structure": {"cell": {"a": 8.431, "c": 13.012}, "sites": [["Zn", "6l", 0.0015, 0.3388, 0.2443], ["Zn", "6l", 0.0217, 0.6952, 0.1175], ["Zn", "6l", 0.3502, 0.3466, 0.3857], ["B", "2g", 0, 0, 0.2151], ["B", "2h", "1/3", "2/3", 0.2238], ["B", "2i", "2/3", "1/3", 0.3063], ["P", "3j", 0.371, 0.0226, 0], ["P", "3k", 0.0205, 0.3217, 0.5], ["O", "3j", 0.1751, 0.3807, 0], ["O", "3j", 0.3053, 0.1623, 0], ["O", "3k", 0.066, 0.5235, 0.5], ["O", "3k", 0.373, 0.1874, 0.5], ["O", "6l", 0.0999, 0.2866, 0.4015], ["O", "6l", 0.1884, 0.1105, 0.214], ["O", "6l", 0.2144, 0.7338, 0.2264], ["O", "6l", 0.4828, 0.0497, 0.0987], ["O", "6l", 0.5659, 0.4204, 0.3053]], "relaxed_in": "r²SCAN", "starting_structure": "a measured one from the Crystallography Open Database"}, "ground_state": {"method": "r²SCAN", "program": "our DFT code", "energy_above_hull_meV_per_atom": 4, "magnetic_order": "none"}, "notes_on_the_results": {"notes": ["The rest of the states lies in shells that aren't named, such as most elements' outer s, or in no orbital, as between the atoms. At the conduction-band bottom it is so large that the named shells are a poor description. Most metals' empty p shells aren't projected on, so their neighbours' counts and shares take in part of that weight."]}, "run_times": {"this_property": ["Our DFT code, r²SCAN single point with density of states (72 atoms, 48 k-points, 320-point k-mesh for the density of states): 3.8 min on 16 vCPUs (AMD EPYC)."]}}